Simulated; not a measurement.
{"guest": "Pt", "face": "Mo₃Si(110)", "about": "Pt in place of Mo, from the face inwards. That bears on whether it gathers at the face of a growing film of Mo3Si, or is buried in it. The face was cut from the crystal with a = 4.89 Å, with Si outermost.", "method": "Plane-wave PAW DFT in VASP 6.6.1, with its usual datasets at 450 eV. rev-vdW-DF2 made the structures, from the proposals of the learned potential PET-MAD. RPBE, BEEF-vdW and r²SCAN+rVV10 are single points on those, with all lengths scaled to each one's own lattice. The face is an ideal one, in a small cell with no other defect, and energies are electronic unless they say otherwise. The slab is Mo36Si16, 10.1 Å thick with its lowest 16 atoms held, in a cell of 0.68 nm² by 23.9 Å. Its k-mesh is 3×3 for structures and 4×4 shifted for energies, which are extrapolated from a Gaussian smearing of 0.2 eV, and have a dipole correction. The slab's runs have no spin, and each state was tested for a magnet from one start in rev-vdW-DF2. Against rev-vdW-DF2's, lengths are +0.8% in RPBE, +0.4% in BEEF-vdW, -0.2% in r²SCAN+rVV10. The guest is counted from solid Pt, and the atom that it replaces from solid Mo, which needn't be in equilibrium with this compound.", "search": "One Mo atom was replaced in each of 4 of its planes. At each site, PET-MAD relaxed 32 starts up to 1.5 Å off the site, and DFT the lowest one or two that stayed within 2.4 Å of it and left the other atoms on theirs. Any structure in which whole planes of the film had slid was set aside, even if lower, since these values are for the unfaulted film. The guest may be lower between the atoms, on top of the face, or where a neighbour has filled the site, none of which is sought here, and nor is any barrier.", "known_errors": ["Our check against measurements, mostly quoted ones, had only lone atoms in pure metals, with no halogen and only two on a lattice site. It added the interstitials' zero-point energies. For the deepest H's energy against the enthalpy of solution in the bulk, in 14 cases (H), rev-vdW-DF2 was off by a mean 0.11 eV (24% of their mean size), and by 21% in the changes between them, which met our mark. The first figure is 42% in RPBE, 52% in BEEF-vdW and 23% in r²SCAN+rVV10. For the face's state against the deepest, beside the enthalpy of segregation, in 15 cases (C, S, Si and H), rev-vdW-DF2 was off by a mean 0.29 eV (23% of their mean size), and by 56% in the changes between them, which missed our mark. The first figure is 25% in RPBE, 25% in BEEF-vdW and 30% in r²SCAN+rVV10. Those on a lattice site were off by 0.70 eV (50%) and 0.75 eV (79%), against measurements that we had marked beforehand as weak.", "In random samples, the differences between a case's states and tops moved by a mean 0.01 eV (1% of their mean size) and at most 0.10 eV, in 174 cases, with two more k-points each way in rev-vdW-DF2. Lone atoms' formation energies then moved by a mean 0.01 eV (1% of their mean size) and at most 0.14 eV, in 171 cases. The Bader charges' grid wasn't tested.", "Our DFT code, a second code with its own datasets, differed on the energies between states and tops by a mean 0.02 eV (1% of their mean size) and at most 0.14 eV, in 122 cases, and in r²SCAN+rVV10 by a mean 0.02 eV (1% of their mean size) and at most 0.15 eV, in 122 cases. It didn't repeat the formation energies.", "On lattice sites, a larger slab moved those differences in rev-vdW-DF2 by a mean 0.11 eV (13% of their mean size) and at most 0.53 eV, in 18 cases, and the formation energies by a mean 0.09 eV (5% of their mean size) and at most 0.59 eV, in 20 cases.", "Between the atoms, a larger slab moved those differences in rev-vdW-DF2 by a mean 0.08 eV (4% of their mean size) and at most 0.37 eV, in 9 cases, and the formation energies by a mean 0.05 eV (4% of their mean size) and at most 0.20 eV, in 9 cases.", "With three times the starts, on the same potential, 1 of 119 states and 1 of 15 tops were new or over 0.05 eV lower."], "sites": [{"site_under_the_outermost_atoms_Å": 0.6, "the_guest_lies": "in the site", "formation_energy_eV": {"rev-vdW-DF2": -0.32, "RPBE": -0.33, "BEEF-vdW": -0.31, "r²SCAN+rVV10": -0.27, "range": "0.06 eV, 20% of their mean size", "signs": "agree"}, "energy_over_that_at_4.1_Å_eV": {"rev-vdW-DF2": -1.41, "RPBE": -1.4, "BEEF-vdW": -1.44, "r²SCAN+rVV10": -1.43, "range": "0.04 eV, 3% of their mean size", "signs": "agree"}, "in_rev-vdW-DF2": {"move_off_the_site_Å": 0.24, "height_over_the_clean_face's_outermost_atoms_Å": -0.48, "nearest_neighbours_Å": {"Si": [2.51, 2.51, 2.84, 2.86], "Mo": [2.73, 2.85, 2.85]}, "bader_charge_e": -0.87, "largest_move_of_a_film_atom_Å": 0.05, "it_and_its_neighbours_Å": "Pt 0.00 0.00 -0.48; Si -1.01 -2.24 0.01; Si 1.78 1.71 0.01; Mo -1.59 1.13 -2.39; Si 0.45 -0.32 -3.27; Mo 2.62 -0.36 -1.54; Mo 1.21 -2.35 -1.54; Si -2.30 1.63 -0.02"}}, {"site_under_the_outermost_atoms_Å": 1.5, "the_guest_lies": "beside or over the vacancy, rather than in it", "formation_energy_eV": {"rev-vdW-DF2": 0.26, "RPBE": 0.11, "BEEF-vdW": 0.24, "r²SCAN+rVV10": 0.29, "range": "0.18 eV, 80% of their mean size", "signs": "agree"}, "energy_over_that_at_4.1_Å_eV": {"rev-vdW-DF2": -0.83, "RPBE": -0.96, "BEEF-vdW": -0.89, "r²SCAN+rVV10": -0.88, "range": "0.13 eV, 15% of their mean size", "signs": "agree"}, "in_rev-vdW-DF2": {"move_off_the_site_Å": 1.49, "height_over_the_clean_face's_outermost_atoms_Å": -0.04, "nearest_neighbours_Å": {"Si": [2.35, 2.35], "Mo": [2.7, 2.7, 2.85, 2.85]}, "bader_charge_e": -1.15, "largest_move_of_a_film_atom_Å": 0.19, "it_and_its_neighbours_Å": "Pt 0.00 0.00 -0.04; Si 0.85 -2.18 0.09; Si -0.85 2.18 0.09; Mo -1.31 -1.84 -1.52; Mo 1.31 1.84 -1.52; Mo 2.76 -0.44 -0.62; Mo -2.76 0.44 -0.62"}}, {"site_under_the_outermost_atoms_Å": 2.4, "the_guest_lies": "in the site", "formation_energy_eV": {"rev-vdW-DF2": 0.66, "RPBE": 0.66, "BEEF-vdW": 0.72, "r²SCAN+rVV10": 0.7, "range": "0.06 eV, 9% of their mean size", "signs": "agree"}, "energy_over_that_at_4.1_Å_eV": {"rev-vdW-DF2": -0.43, "RPBE": -0.41, "BEEF-vdW": -0.41, "r²SCAN+rVV10": -0.46, "range": "0.05 eV, 12% of their mean size", "signs": "agree"}, "in_rev-vdW-DF2": {"move_off_the_site_Å": 0.08, "height_over_the_clean_face's_outermost_atoms_Å": -2.39, "nearest_neighbours_Å": {"Si": [2.46, 2.54, 2.8, 2.8], "Mo": [2.6, 2.67, 2.86, 2.87, 2.97, 2.97]}, "bader_charge_e": -1.17, "largest_move_of_a_film_atom_Å": 0.26, "it_and_its_neighbours_Å": "Pt 0.00 0.00 -2.39; Si -0.68 0.49 -0.08; Si 1.96 -1.39 -3.21; Mo -1.57 1.11 -4.13; Mo 1.53 -1.08 -0.49; Si -2.26 -1.42 -3.25; Si 0.58 2.60 -3.25; Mo -0.20 -2.86 -2.35; Mo 2.63 1.14 -2.35; Mo -0.15 -1.40 -5.00; Mo 1.27 0.61 -5.00"}}, {"site_under_the_outermost_atoms_Å": 4.1, "the_guest_lies": "in the site", "formation_energy_eV": {"rev-vdW-DF2": 1.08, "RPBE": 1.06, "BEEF-vdW": 1.14, "r²SCAN+rVV10": 1.16, "range": "0.10 eV, 9% of their mean size", "signs": "agree"}, "in_rev-vdW-DF2": {"move_off_the_site_Å": 0.09, "height_over_the_clean_face's_outermost_atoms_Å": -4.11, "nearest_neighbours_Å": {"Mo": [2.55, 2.58, 2.95, 2.95, 2.99, 2.99, 3.01, 3.02, 3.04, 3.04], "Si": [2.71, 2.72, 2.74, 2.82]}, "bader_charge_e": -1.05, "largest_move_of_a_film_atom_Å": 0.13, "it_and_its_neighbours_Å": "Pt 0.00 0.00 -4.11; Mo -1.52 1.07 -5.85; Mo 1.50 -1.07 -2.29; Si 2.05 1.55 -3.23; Si -0.78 -2.45 -3.23; Si 0.64 -0.45 -6.73; Si -2.19 1.54 -3.21; Mo 2.78 -0.46 -4.98; Mo 1.36 -2.47 -4.98; Mo 1.32 2.06 -5.82; Mo -1.51 -1.93 -5.82; Mo -0.08 1.55 -1.52; Mo -1.49 -0.45 -1.52; Mo -0.09 3.04 -4.09; Mo -2.90 -0.93 -4.09"}}], "run_times": ["rev-vdW-DF2 single points on a crystal at several volumes in VASP, 3 runs (1 to 8 atoms): 353 to 710 s each on 16 vCPUs (AMD EPYC, Intel Xeon).", "RPBE single points on a crystal at several volumes in VASP, 3 runs (1 to 8 atoms): 21 to 120 s each on 16 vCPUs (AMD EPYC).", "BEEF-vdW single points on a crystal at several volumes in VASP, 3 runs (1 to 8 atoms): 420 to 517 s each on 16 vCPUs (AMD EPYC, Intel Xeon).", "r²SCAN+rVV10 single points on a crystal at several volumes in VASP, 3 runs (1 to 8 atoms): 94 to 455 s each on 16 vCPUs (AMD EPYC).", "a search with the learned potential PET-MAD, 5 runs (52 atoms): 41 to 76 s each on 16 vCPUs (AMD EPYC, Intel Xeon).", "rev-vdW-DF2 relaxation of a slab in VASP, with the learned potential PET-MAD choosing the steps, 7 runs (52 atoms): 652 to 1,463 s each on 16 vCPUs (AMD EPYC, Intel Xeon).", "rev-vdW-DF2 single point on a slab in VASP, with Bader's charges by critic2, 5 runs (52 atoms): 647 to 769 s each on 16 vCPUs (AMD EPYC, Intel Xeon).", "RPBE, BEEF-vdW and r²SCAN+rVV10 single points on a slab in VASP, 5 runs (52 atoms): 2,531 to 3,722 s each on 16 vCPUs (AMD EPYC, Intel Xeon).", "rev-vdW-DF2 test for spin in VASP, 5 runs (52 atoms): 1,010 to 2,736 s each on 16 vCPUs (AMD EPYC, Intel Xeon)."]}